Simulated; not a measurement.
{"compound": "Hf(C12H26N2O2)(OiPr)2", "formula": "C18H40HfN2O4", "g_per_mol": 527.0, "ligands_with_charges_guessed_from_their_bond_lengths": {"C12H26N2O2": "CN(CCN(C)CC(C)(C)[O-])CC(C)(C)[O-], bound by 2 N and 2 O in the start", "OiPr": "CC(C)[O-], bound by 1 O in the start"}, "crystal": "This packing is hypothetical. The start is the measured structure of Ti(C12H26N2O2)(OiPr)2 (at 130 K, Kim et al., 2012, doi:10.1039/c2dt31357j; COD 7020358), with its Ti replaced by Hf. A real crystal of the compound, if there is one, may pack or join in another way, which would probably make it less volatile. As it's used here, it's in P-1 and is made of molecules, with 2 C18H40HfN2O4 in a primitive cell.", "method": "Plane-wave PAW DFT in VASP 6.6.1, at 520 eV, without spin–orbit coupling. rev-vdW-DF2 relaxed the crystal, with its cell and in its starting symmetry unless a mode at Γ proved clearly unstable, and the free molecule. r²SCAN-D4, r²SCAN+rVV10 and, in all but the dearest crystals, PBE0-D4 are single points on those structures. The compound is taken to stay this crystal and to evaporate whole: melting, other crystal forms, the loss of a ligand and decomposition weren't calculated, so a value doesn't show that it can be sublimed. Each molecule is in a cube that keeps it over 9 Å from its images, with a dipole correction. The crystal's k-mesh is 2×2×1 for its energies, in a primitive cell of 9.2×9.2×15.0 Å, and repeats over at least 10.5 Å for its relaxation. PBE0's exact exchange is cut off at 7 Å in both phases. No larger or smaller molecule was tried in the vapour. Its vibrations weren't calculated, so it has no vapour pressure, and the crystal's stability is untested.", "known_errors": ["In a check against measurements, rev-vdW-DF2 met our marks for enthalpies and temperatures, but missed our mark for changes between like compounds. They're mostly halides, carbonyls, cyclopentadienyls and β-diketonates, with no amide or alkoxide. Some vibrations, single points and gases' shapes were redone after its first scores.", "On 69 measured crystals the enthalpy's mean error was 13% in rev-vdW-DF2, 13% in r²SCAN-D4, 19% in r²SCAN+rVV10 and 11% in PBE0-D4, with biases of +8%, +3%, +17% and +3%. Part of that is the measurements', as two of one compound differ by 13% on average, in the 39 that have several. In rev-vdW-DF2 the change between 92 like pairs was off by 14 kJ/mol (81% of its mean size), with the right sign in 40 of the 53 changes of 10 kJ/mol or more.", "On 29, the kelvins at which a measured pressure is reached were off by 8%, 12%, 8% and 12%, in that order of methods, and the pressures by a mean 1.0, 1.6, 1.0 and 1.7 powers of ten. For the 16 metal-organics, hypothetical packings included, log10 of the calculated pressure over the measured one averaged +1.2, +1.9, +0.1 and +2.4, and 9 M(acac)3's entropies of sublimation were 12 to 20% too high, which r²SCAN+rVV10's high enthalpies offset.", "Hypothetical packings were off by 24% in 25 enthalpies and 15% in 6 temperatures, in rev-vdW-DF2. The worst temperature, ZrBr4's, was off by -44%.", "A second DFT program, our DFT code, repeated 44 early crystals' static energies on the same structures. It differed by a mean 1.5% in r²SCAN+rVV10, but was always lower in rev-vdW-DF2: by 4 to 7% for compounds with carbon, and by up to 18% for halides.", "In small crystals, 680 eV (six tested) or finer grids (five) moved the static energies by 0.6% at most. Another 3 Å on the least vacuum and the mesh's least repeat (eleven) moved them by up to 0.3%, or 2% in SbI3. A larger cell for the vibrations moved six crystals' entropies by up to 1.6%, and their lowest optical modes by up to 7%, but in 39 whose first cell had forces of over 0.04 eV/Å it moved the entropy by up to 6%, and in 17 of those a low mode by 10 to 58%. ", "For a random 30 early molecules of over 35 atoms, a longer search of the gas's shapes, from another seed, gained at most 0.6 kJ/mol (0.3% of the static energy). "], "spin": {"net_unpaired_electrons": "0", "about": "No other spin of the crystal's own molecule was calculated."}, "sublimation": [{"change": "Hf(C12H26N2O2)(OiPr)2, crystal → Hf(C12H26N2O2)(OiPr)2, gas", "static_energy_kJ_per_mol": {"rev-vdW-DF2": 123.9, "r²SCAN-D4": 108.7, "r²SCAN+rVV10": 130.0, "PBE0-D4": 101.7, "range": "28.3 kJ/mol, 24% of their mean size"}, "enthalpy_at_298_K_kJ_per_mol_guessed_as_2RT_less": {"rev-vdW-DF2": 118.9, "r²SCAN-D4": 103.8, "r²SCAN+rVV10": 125.0, "PBE0-D4": 96.7, "range": "28.3 kJ/mol, 25% of their mean size"}}], "parts_of_the_first_static_energy_kJ_per_mol": {"parting_the_rigid_molecules_in_rev-vdW-DF2": 129.4, "their_relaxing_in_the_gas_in_rev-vdW-DF2": -5.5, "the_D4_term_of_r²SCAN-D4": 74.9, "the_D4_term_of_PBE0-D4": 116.1}, "in_rev-vdW-DF2": {"mean_bonds_Å": {"relaxed_crystal": {"Hf–O": 2.003, "Hf–N": 2.428}, "gas": {"Hf–O": 1.996, "Hf–N": 2.438}}, "crystal": {"density_g_per_cm3": 1.543, "short_contacts_between_molecules_Å": {"H···H": 2.2, "C···H": 2.87, "C···C": 3.58}, "space_group": "P-1", "hall_symbol": "-P 1", "cell_Å_and_degrees": [9.205, 9.234, 15.025, 105.1, 96.866, 109.234], "fractional_sites": "Hf 0.7344 0.4663 0.2617; O 0.7543 0.6513 0.3698; O 0.5233 0.3887 0.1781; O 0.8380 0.5810 0.1732; O 0.6886 0.3069 0.3352; N 0.0171 0.5348 0.3027; N 0.7749 0.2257 0.1755; C 0.8178 0.8348 0.5287; C 0.5352 0.6559 0.4426; C 0.4494 0.6001 0.1449; C 0.3074 0.3053 0.0440; C 0.9736 0.8692 0.2235; C 0.0712 0.6884 0.1149; C 0.7090 0.0654 0.3600; C 0.4509 0.0680 0.2908; C 0.7077 0.6721 0.4577; C 0.4639 0.4369 0.1037; C 0.9904 0.7043 0.1988; C 0.6292 0.1361 0.2963; C 0.0734 0.5460 0.4015; C 0.7545 0.2041 0.0732; C 0.0859 0.6954 0.2897; C 0.6529 0.0899 0.1923; C 0.0564 0.4112 0.2358; C 0.9364 0.2417 0.2169; H 0.9419 0.8470 0.5338; H 0.7921 0.8468 0.5994; H 0.8043 0.9354 0.5065; H 0.5209 0.7514 0.4152; H 0.4940 0.6657 0.5091; H 0.4601 0.5372 0.3905; H 0.3716 0.5915 0.1953; H 0.4002 0.6390 0.0888; H 0.5666 0.6928 0.1832; H 0.3232 0.1899 0.0159; H 0.2185 0.2859 0.0875; H 0.2628 0.3384 0.9839; H 0.9051 0.8767 0.1606; H 0.9105 0.8818 0.2811; H 0.0898 0.9700 0.2456; H 0.0853 0.5716 0.0907; H 0.1891 0.7854 0.1328; H 0.9981 0.6988 0.0551; H 0.8383 0.1135 0.3699; H 0.6820 0.0984 0.4304; H 0.6666 0.9323 0.3314; H 0.4283 0.0899 0.3625; H 0.3923 0.1274 0.2520; H 0.4000 0.9362 0.2539; H 0.7176 0.5741 0.4849; H 0.5504 0.4530 0.0582; H 0.0209 0.4269 0.4107; H 0.0345 0.6312 0.4488; H 0.2036 0.5882 0.4211; H 0.8381 0.3108 0.0623; H 0.6344 0.1945 0.0451; H 0.7725 0.0940 0.0344; H 0.2128 0.7257 0.2892; H 0.0779 0.7840 0.3523; H 0.6806 0.9792 0.1738; H 0.5419 0.0654 0.1436; H 0.1763 0.4176 0.2636; H 0.0582 0.4395 0.1694; H 0.9718 0.1523 0.1691; H 0.9336 0.2129 0.2832"}, "gas": {"Hf(C12H26N2O2)(OiPr)2": {"search": "The learned potential OrbMol-v2 relaxed 64 shaken starts, with any groups turned, and no other isomer tried. DFT relaxed the shape that it has in the crystal's start, and the potential's lowest. They ended within 0.3 kJ/mol.", "ligand_atoms_at_bonding_distance": "Hf has 2 N and 4 O", "dipole_D": 4.37, "structure_Å": "Hf -0.065 0.153 -0.069; O -1.267 1.378 0.868; O 0.324 0.832 -1.860; O 1.732 0.723 0.701; O -1.527 -1.202 -0.486; N 0.329 -1.006 2.040; N 0.944 -1.974 -0.701; C -2.755 2.560 2.339; C -3.089 2.558 -0.171; C 0.649 3.155 -2.395; C 1.097 1.321 -4.082; C 1.757 2.370 2.454; C 3.455 0.542 2.385; C -2.218 -3.440 -1.084; C -2.076 -1.623 -2.790; C -2.619 1.763 1.045; C 1.130 1.723 -2.610; C 1.992 0.898 2.079; C -1.445 -2.179 -1.504; C -0.916 -1.493 2.664; C 2.334 -1.828 -1.173; C 0.975 0.019 2.894; C 0.073 -2.472 -1.793; C 1.258 -2.127 1.757; C 0.873 -2.863 0.484; H -2.404 1.969 3.199; H -3.803 2.845 2.521; H -2.146 3.477 2.282; H -2.479 3.470 -0.281; H -4.146 2.850 -0.069; H -2.978 1.955 -1.085; H -0.394 3.257 -2.740; H 1.275 3.872 -2.950; H 0.686 3.412 -1.325; H 1.442 0.283 -4.211; H 0.067 1.391 -4.468; H 1.743 1.977 -4.686; H 2.474 3.008 1.916; H 0.736 2.663 2.167; H 1.886 2.536 3.538; H 3.695 -0.504 2.137; H 3.691 0.700 3.451; H 4.112 1.187 1.783; H -1.818 -3.891 -0.163; H -3.267 -3.167 -0.894; H -2.194 -4.205 -1.876; H -3.147 -1.431 -2.624; H -1.585 -0.676 -3.060; H -1.973 -2.331 -3.630; H -3.237 0.842 1.121; H 2.175 1.645 -2.238; H -1.416 -2.202 1.992; H -1.593 -0.642 2.814; H -0.712 -1.978 3.639; H 2.954 -1.398 -0.375; H 2.349 -1.128 -2.019; H 2.754 -2.802 -1.493; H 1.457 -0.459 3.772; H 0.164 0.664 3.264; H 0.256 -3.551 -1.971; H 0.374 -1.924 -2.698; H 1.279 -2.832 2.612; H 2.265 -1.708 1.649; H 1.530 -3.745 0.342; H -0.157 -3.228 0.567"}}}, "run_times": ["r²SCAN single point on a molecule, to choose its spin, in VASP (65 atoms): 92 s on 16 vCPUs (AMD EPYC).", "rev-vdW-DF2 relaxation of a crystal and its cell in VASP (130 atoms): 2,255 s on 16 vCPUs (AMD EPYC).", "single points on a crystal, up to r²SCAN+rVV10, in VASP (130 atoms): 564 s on 16 vCPUs (AMD EPYC).", "single points on a crystal, up to PBE0, in VASP (130 atoms): 1,489 s on 16 vCPUs (AMD EPYC).", "rev-vdW-DF2 single point on a molecule in its crystal's shape, in VASP (65 atoms): 150 s on 16 vCPUs (AMD EPYC).", "a search of a molecule's shapes, with the learned potential OrbMol-v2 (65 atoms): 646 s on 8 vCPUs (AMD EPYC).", "rev-vdW-DF2 relaxation of a molecule in VASP, 2 runs (65 atoms): 1,426 to 1,743 s each on 16 vCPUs (AMD EPYC, Intel Xeon).", "single points on a molecule, up to r²SCAN+rVV10, in VASP (65 atoms): 589 s on 16 vCPUs (AMD EPYC).", "single points on a molecule, up to PBE0, in VASP (65 atoms): 875 s on 16 vCPUs (AMD EPYC)."]}